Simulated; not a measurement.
{"material": "bilayer NbF₄", "family": "bilayers of layered halides, oxides and other crystals", "design": {"layer": "NbF4"}, "joint": "bilayer NbF₄", "method": "Two layers in vacuum, at 0 K, with their atoms and lattice relaxed in r²SCAN+rVV10 (PAW, 500 eV, and 700 eV for the lattice). They are also pressed up to 1.2 Å closer and relaxed again, and the lower minimum is kept. Stiffnesses are those between the layers' centres of mass, with each plane of atoms free to move as a whole, and that for shear is the mean of two directions. The parted layers keep the joint's lattice. Where a crystal has two unlike gaps that alternate, only one is calculated. What is given for one layer is the bottom one's, and the top one may differ. A gap under 0.05 eV is given as 0. None is given unless r²SCAN+rVV10's runs agree in each atom's moment and in the direct gap at the zone's centre, and HSE06 keeps the atoms' spins. The starting order of the spins was picked from collinear starts in one layer, in three cells of twice the area, by single points in r²SCAN+rVV10. It needn't be the lowest, or the real crystal's. Another order replaces parallel spins, and a larger cell the layer's own, only if it is over 10 meV lower for each magnetic atom. No other spin state of the atoms, noncollinear order, order between the layers, stacking or charge-density wave is sought. The band gaps weren't checked against measurements.", "check_against_measurements": {"summary": "The gap was compared with those of 43 bulk crystals (Crystallography Open Database), 36 of them with halogens outermost. On the 40 that gave a value it was 0.02 Å too wide on average, and 0.11 Å off in a change between two of them, against 1.0 Å for predicting none. Only three had gaps under 2 Å, which came out about 0.16 Å too narrow, and without them the error is 0.09 Å against 0.46. All but one had at most 8 atoms in a layer's cell, as only half of the list does. The comparison leaves out hydroxides, which are unchecked, and five layers with pnictogens outermost that had been compared earlier, one of which was 1.1 Å wider than its bulk crystal. The stiffnesses were compared with 13 crystals' each, nearly all from a bulk crystal's elastic constants or vibrations, which needn't be a bilayer's. A change in the shear stiffness was off by a factor of 2.3, against 2.7 for predicting none, and one in the normal stiffness by a factor of 2.6, which is no better than predicting none. Without that same pnictogen the factors are 1.5 and 1.9. The work of separation is unchecked.", "properties": {"gap between the layers": {"bar": "met", "least_change_taken_as_resolved": "0.35 Å"}}, "failed": {"normal stiffness": "an error in a change of 0.96 in the logarithm, against a bar of 0.25 and 0.88 for predicting no change"}}, "caution": "Some of these results are doubtful; see the notes after them.", "start": "The layers began as they lie in a library's structure of the crystal, in space group 139, which a learned potential had relaxed, or had left as listed if it hardly moved it. Their gap began at 0.52 Å. Once relaxed, they were pressed 1.2 Å closer and relaxed again, which led to the same energy, within 0.002 J/m².", "spins": "In one layer as it began, parallel spins gave a lower energy than none, in r²SCAN+rVV10. Each layer of the joint began with 1 of its 2 magnetic atoms reversed, in a cell of twice the area. In the relaxed bilayer the magnetic atoms' moments, by Hirshfeld's division, have sizes of 0.78 μB on Nb. The cell's net moment is 0.00 μB.", "k_mesh": [10, 10], "values": {"normal_stiffness_GPa_per_nm": 114.8, "breathing_mode_per_cm": 62.3, "breathing_mode_share_of_rigid_motion": 1.0, "shear_stiffness_GPa_per_nm": 34.1, "shear_modes_per_cm": [32.0, 32.1], "gap_between_outermost_nuclei_angstrom": 0.128, "nearest_atoms": "F–F", "nearest_distance_angstrom": 2.89, "work_of_separation_J_per_m2": 0.44, "rigid_pull_angstrom_and_J_per_m2": [[-0.3625, 0.1097], [-0.1825, 0.0234], [-0.0025, 0.0], [0.1775, 0.0153], [0.3575, 0.0515], [0.5375, 0.0965], [0.7175, 0.143], [0.8975, 0.1871], [1.0775, 0.2272]], "one_layer_as_it_lies_in_the_joint": {"method": "HSE06 without spin–orbit coupling", "band_gap_eV": 2.88}, "bilayer": {"method": "HSE06 without spin–orbit coupling", "band_gap_eV": 2.69}}, "structure_before_relaxing": {"lattice_angstrom": [[5.899, 0.0, 0.0], [0.0, 5.899, 0.0], [0.0, 0.0, 22.68]], "symbols": ["Nb", "F", "F", "F", "F", "Nb", "F", "F", "F", "F", "Nb", "F", "F", "F", "F", "Nb", "F", "F", "F", "F"], "positions_angstrom": [[0.0, 0.0, 9.174], [1.475, 1.475, 9.174], [1.475, 4.424, 9.174], [0.0, 0.0, 11.08], [0.0, 0.0, 7.267], [2.949, 2.949, 9.174], [4.424, 4.424, 9.174], [4.424, 1.475, 9.174], [2.949, 2.949, 11.08], [2.949, 2.949, 7.267], [2.949, 0.0, 13.506], [1.475, 4.424, 13.506], [1.475, 1.475, 13.506], [2.949, 0.0, 15.413], [2.949, 0.0, 11.6], [0.0, 2.949, 13.506], [4.424, 1.475, 13.506], [4.424, 4.424, 13.506], [0.0, 2.949, 15.413], [0.0, 2.949, 11.6]], "layer": [0, 0, 0, 0, 0, 0, 0, 0, 0, 0, 1, 1, 1, 1, 1, 1, 1, 1, 1, 1], "starting_moments_muB": [1.0, 0.0, 0.0, 0.0, 0.0, -1.0, 0.0, 0.0, 0.0, 0.0, 1.0, 0.0, 0.0, 0.0, 0.0, -1.0, 0.0, 0.0, 0.0, 0.0]}, "structure": {"lattice_angstrom": [[5.798, 0.0, 0.0], [0.0, 5.7992, 0.0], [0.0, 0.0, 21.6]], "symbols": ["Nb", "F", "F", "F", "F", "Nb", "F", "F", "F", "F", "Nb", "F", "F", "F", "F", "Nb", "F", "F", "F", "F"], "positions_angstrom": [[0.0, 0.0, 8.855], [1.449, 1.45, 8.83], [1.449, 4.349, 8.83], [0.0, 0.0, 10.737], [0.0, 0.0, 7.002], [2.899, 2.9, 8.855], [4.348, 4.349, 8.83], [4.348, 1.45, 8.83], [2.899, 2.9, 10.737], [2.899, 2.9, 7.002], [2.899, 0.0, 12.748], [1.449, 4.349, 12.772], [1.449, 1.45, 12.772], [2.899, 0.0, 14.601], [2.899, 0.0, 10.865], [0.0, 2.9, 12.748], [4.348, 1.45, 12.772], [4.348, 4.349, 12.772], [0.0, 2.9, 14.601], [0.0, 2.9, 10.865]], "layer": [0, 0, 0, 0, 0, 0, 0, 0, 0, 0, 1, 1, 1, 1, 1, 1, 1, 1, 1, 1], "moments_muB": [0.78, 0.0, 0.0, -0.01, -0.01, -0.78, 0.0, 0.0, 0.01, 0.01, 0.78, 0.0, 0.0, -0.01, -0.01, -0.78, 0.0, 0.0, 0.01, 0.01]}, "notes_on_the_results": {"warnings": ["The band gaps are those of this static order of the spins, and the bilayer's can depend strongly on the order between its layers. r²SCAN and HSE06 can give ordered moments, and with them a gap, to a crystal that is really a metal.", "These spins may be false, since r²SCAN can give spins, and with them a band gap, to a metal that has neither."]}, "run_times": ["r²SCAN+rVV10 single points (5 atoms): 11 s on 4 vCPUs (AMD EPYC).", "r²SCAN+rVV10 single points (5 atoms): 6 s on 16 vCPUs (AMD EPYC).", "r²SCAN+rVV10 relaxation of the lattice in the DFT code, 2 runs (20 atoms): 89 to 133 s each on 32 vCPUs (AMD EPYC, Intel Xeon).", "r²SCAN+rVV10 relaxation, 3 runs (10 to 20 atoms): 19 to 48 s each on 32 vCPUs (Intel Xeon).", "r²SCAN+rVV10 single points, 54 runs (20 atoms): 7 to 34 s each on 32 vCPUs (AMD EPYC, Intel Xeon).", "r²SCAN+rVV10 and HSE06 band edges (10 atoms): 32 s on 16 vCPUs (AMD EPYC).", "r²SCAN+rVV10 and HSE06 band edges (20 atoms): 94 s on 32 vCPUs (Intel Xeon)."]}